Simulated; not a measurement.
{"formula": "CsCeTe4", "space_group": "P4/nbm", "property": "lattice thermal conductivity", "of": {"temperature_K": 600}, "method": {"name": "the phonons' Boltzmann equation with three-phonon, four-phonon and isotope scattering but none by spins, and wave-like tunnelling between branches, on forces from r²SCAN+rVV10", "program": "The DFT code, phono3py 4.13 and FourPhonon 1.3, with our own scripts for the force constants", "known_error": "In our tests near 300 K, some in PBEsol, crystals that were too anharmonic for this method or had imaginary modes came out at 0.3 to 4 times the measured value."}, "notes": ["The crystal is taken as perfectly ordered, and any mixing of its elements on one kind of site, as in a solid solution, would usually lower the conductivity, and greatly if their masses differ widely.", "The forces are those of the ferromagnetic state that was calculated, at 0 K. Heat that the spins carry is left out, and so is their scattering of phonons. That scattering would lower the lattice's part, above all where the spins are disordered. In our test at 300 K, MnF₂, MnO and MnTe, and NiO and Fe₂O₃ with a U, came out at 0.7 to 1.4 times their measured conductivities, but Cr₂O₃ at 3.4 times.", "Wavevectors q are in the reciprocal axes of the conventional cell.", "The values leave out spin–orbit coupling.", "The remaining notes are on the crystal's structure and ground state.", "r²SCAN leaves the 4f electron of trivalent Ce at the Fermi level, which can make an insulator a metal. A partly filled 4f shell has several states in r²SCAN, and a calculation can end in one that is up to 0.1 eV per atom above the lowest.", "Beside the open 4f shell of trivalent Ce, Eu or Yb, the gap in r²SCAN+rVV10 usually opens at the 4f levels, and was 4 to 8 times too narrow in our tests on five oxides.", "r²SCAN+rVV10 can choose the wrong magnetic order, or give one to a crystal that really has none."], "caution": "Some of these results are doubtful; see the notes after them.", "structure": {"origin_choice": 2, "cell": {"a": 6.982, "c": 9.48}, "sites": [["Cs", "2a", 0.25, 0.25, 0], ["Ce", "2b", 0.25, 0.25, 0.5], ["Te", "8m", 0.1085, 0.8915, 0.3003]], "relaxed_in": "r²SCAN+rVV10", "starting_structure": "a calculated one from the Open Quantum Materials Database"}, "values": {"conductivity_W_per_m_K": null}, "ground_state": {"method": "r²SCAN+rVV10", "program": "dft", "energy_above_hull_meV_per_atom": 3, "magnetic_order": "ferromagnetic", "kind_of_order_is_decided_in_this_method": false}, "notes_on_the_results": {"notes": ["The conductivity isn't settled, since in displacements as large as thermal motion's at 600 K the cubic forces are 34.3% of the harmonic ones, and we trust force constants of the lattice at rest only up to 30%. Its phonons' widths are on average 6.8% of their frequencies. The fitted force constants give no imaginary phonon.", "The solution itself came to 0.51 W/(m K), as a mean over directions. That and the figures below may be far off, and count as no values. In our tests, crystals that were too anharmonic mostly came out at 0.4 to 0.9 times their measured conductivities, but CuI at 4 times. The force constants were fitted to the forces in 76 randomly displaced supercells, with Born charges found by perturbation theory with PBEsol+U, on the crystal as relaxed in that, with a U of 4 eV on Ce.", "By direction, the solution came to 0.61 W/(m K) in the plane of a and b, and 0.32 along c.", "The heat capacity is 1.07 MJ/(m³ K). In displacements as large as classical thermal motion's, the cubic forces are 34% of the harmonic ones. The strongest bonds set that figure, which says little of a loosely held atom. Over all the modes, most of which carry little heat, the phonons' widths are on average 6.8% of their frequencies. Four-phonon collisions make 13% of the scattering of those that carry the heat.", "Half of the heat is carried by phonons below 26 cm⁻¹, and nine tenths below 64, in a spectrum that reaches 177 and whose widest gap runs from 135 to 165. Half is carried by free paths of over 9.1 nm, in modes that hold 0.96% of the heat capacity. Half is carried by phonons that are faster than 1.6 km/s, and half by those that live longer than 5.2 ps. These medians follow whichever modes still carry the heat, so more scattering can raise them.", "By frequency, 35% of the heat is carried below 20 cm⁻¹, and from there, in steps of 10 cm⁻¹, the shares are 23, 14, 9, 6, 6 and 3%, with 4% above 80. By branch, counted from the lowest at each wavevector, the first 6 carry 20, 25, 25, 4, 3 and 1%, and the other 30 together 22%.", "These are the 8 modes with the largest shares of the heat on this mesh of 847 wavevectors, each with its number of equivalent wavevectors, its frequency, speed and lifetime, and their joint share: branch 3 at q = (1/11, 0, 0), ×4, 13 cm⁻¹, 3.0 km/s, 43 ps, 7.2%; branch 1 at q = (1/11, 0, 1/7), ×8, 11 cm⁻¹, 1.6 km/s, 38 ps, 3.4%; branch 2 at q = (1/11, 0, 0), ×4, 10 cm⁻¹, 2.3 km/s, 31 ps, 3.0%; branch 3 at q = (1/11, 1/11, 0), ×4, 22 cm⁻¹, 3.4 km/s, 16 ps, 2.9%; branch 2 at q = (1/11, 0, 1/7), ×8, 13 cm⁻¹, 2.0 km/s, 16 ps, 2.3%; branch 3 at q = (1/11, 0, 1/7), ×8, 18 cm⁻¹, 2.6 km/s, 9.1 ps, 2.1%; branch 3 at q = (1/11, 1/11, 1/7), ×8, 24 cm⁻¹, 3.1 km/s, 7.2 ps, 2.0%; branch 3 at q = (0, 0, 1/7), ×2, 14 cm⁻¹, 2.6 km/s, 26 ps, 2.0%. The modes nearest Γ also stand for the longer waves that the mesh misses, so their shares, and those of the lowest frequencies, depend on the mesh.", "It would be 12% higher without four-phonon scattering, the same with one isotope of each element, and the same by relaxation times. Tunnelling between modes gives 21% of it, or 0.11 W/(m K), which is left out of the shares of the heat above. Our own correction for the longest sound waves, which phono3py's mesh samples poorly, gives 9% of the conductivity. In grains of 100 nm, whose walls scatter every phonon, it is 0.44 W/(m K), or 86% as much. That includes 0.11 W/(m K) of tunnelling, which was calculated again with the walls' scattering added to the modes' widths. Of the heat in those grains, tunnelling aside, half is carried below 30 cm⁻¹ and nine tenths below 67, and the lowest three branches carry 64%. With tunnelling, the conductivity within such a grain is 0.52 W/(m K) along a, 0.52 along b and 0.28 along c. Tunnelling isn't calculated again for the mean values without four-phonon scattering and with one isotope of each element, but is held at 0.11 W/(m K).", "By the fitted force constants, the lowest optical mode at Γ is 26 cm⁻¹, with 71% of its kinetic energy on Te and 21% on Ce; and the lowest mode of the waves that double the cell, at Z, is 20 cm⁻¹, moving the atoms mostly perpendicular to c, with 78% of its kinetic energy on Te and 22% on Ce. Under 40 cm⁻¹ the fit can be off by tens of cm⁻¹, and can hide a weak instability. A mode can be low because its atoms are heavy, so these shares needn't show which atom is held most loosely.", "At 600 K its phonons are strongly damped. Heat then also shifts their frequencies, which is left out, and can change the value by a third or more.", "Its harmonic spectrum, by frozen waves, isn't settled, since in the runs for the forces the crystal didn't keep the energy or the gap with which it relaxed. So its stability isn't known, and the same may have spoilt the numbers here.", "The remaining notes are on the crystal's structure and ground state.", "The magnetic order is undecided, since the states that were compared may fill their orbitals differently."]}, "run_times": {"this_property": ["Drawing of randomly displaced supercells: 1 s on 4 vCPUs (AMD EPYC).", "r²SCAN+rVV10 single point, 80 runs (spin-polarised): from 73 s (36 atoms, 4 k-points) to 17 min (60 atoms, 12 k-points) on 16 vCPUs, summing to 6.3 h.", "PBEsol+U single point, 5 runs (12 atoms, spin-polarised): from 14 s (18 k-points, light settings) to 2.4 min (36 k-points) on 4 vCPUs (Intel Xeon), summing to 5.2 min.", "PBEsol+U search for the lowest filling of the orbitals, 2 runs (12 atoms, 8 k-points, spin-polarised, light settings): 9 s to 2.0 min each on 4 vCPUs (Intel Xeon).", "PBEsol+U relaxation (12 atoms, 36 k-points, spin-polarised, 7 steps): 3.0 min on 4 vCPUs (Intel Xeon).", "PBEsol+U relaxation (12 atoms, 96 k-points, spin-polarised, 3 steps): 50 s on 16 vCPUs (Intel Xeon).", "PBEsol+U single point with band energies (12 atoms, 96 k-points, bands at 39 k-points, spin-polarised): 31 s on 16 vCPUs (Intel Xeon).", "PBEsol+U single point with band energies (12 atoms, 96 k-points, bands at 10 k-points, spin-polarised): 64 s on 4 vCPUs (Intel Xeon).", "PBEsol+U DFPT permittivity and Born charges with their ground state, 2 runs (12 atoms, spin-polarised): 4.5 min (64 k-points, 240-point k-mesh for the field's response in a reduced basis) and 7.8 min (192 k-points, 800-point k-mesh for the field's response in a reduced basis) on 32 vCPUs (Intel Xeon).", "phono3py and FourPhonon, phonon Boltzmann transport with three-phonon scattering and randomly sampled four-phonon processes, after a fit of force constants to given forces (12 atoms, 847 three-phonon q-points): 4.0 min on 16 vCPUs (AMD EPYC).", "Together these used 110 vCPU-hours."]}}